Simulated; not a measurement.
{"formula": "NiPdNbTe3", "space_group": "P2_1/m", "property": "band gap", "method": {"name": "HSE06, without phonons or spin–orbit coupling, but for the values that name the coupling", "program": "dft", "known_error": "In our tests HSE06 closed several narrow gaps, of up to 0.3 eV, and an optical one of 0.75 eV. A zero can also be false where the real crystal has a lower symmetry."}, "notes": ["The calculation keeps the crystal's symmetry, so it could miss a gap that needs orbitals or charges to order, or atoms to pair."], "values": {"band_gap_eV": 0.0, "band_gap_with_spin_orbit_eV": 0.0}, "structure": {"cell": {"a": 7.608, "b": 3.78, "c": 10.37, "beta": 106.36}, "sites": [["Ni", "2e", 0.0446, 0.25, 0.4356], ["Pd", "2e", 0.6089, 0.25, 0.0911], ["Nb", "2e", 0.1997, 0.25, 0.6972], ["Te", "2e", 0.5683, 0.25, 0.8188], ["Te", "2e", 0.7283, 0.25, 0.4962], ["Te", "2e", 0.9733, 0.25, 0.179]], "relaxed_in": "r²SCAN+rVV10", "starting_structure": "a calculated one from the Open Quantum Materials Database"}, "ground_state": {"method": "r²SCAN+rVV10", "program": "dft", "energy_above_hull_meV_per_atom": 0, "band_gap_eV": 0.0, "band_gap_with_spin_orbit_eV": 0.0, "magnetic_order": "none"}, "notes_on_the_results": {"notes": ["When HSE06 is made self-consistent with spin–orbit coupling, there is still no gap."]}, "run_times": {"this_property": ["HSE06 single point with band energies (12 atoms, 70 k-points, bands at 13 k-points): 53 s on 16 vCPUs (AMD EPYC).", "HSE06 single point (12 atoms, 70 k-points): 37 s on 16 vCPUs (AMD EPYC).", "r²SCAN+SOC single point with band energies (12 atoms, 100 k-points, with a search for the band edges over many further k-points): 36 s on 16 vCPUs (AMD EPYC).", "HSE06+SOC single point with band energies (12 atoms, 70 k-points, bands at 2 k-points): 7.8 min on 16 vCPUs (AMD EPYC).", "r²SCAN single point (12 atoms, 36 k-points): 11 s on 4 vCPUs (AMD EPYC).", "r²SCAN single point (12 atoms, 330 k-points): 13 s on 16 vCPUs (AMD EPYC).", "r²SCAN single point with band energies (12 atoms, 160 k-points, bands at 234 k-points): 20 s on 16 vCPUs (AMD EPYC).", "Together these used 2.8 vCPU-hours."]}}